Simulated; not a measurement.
{"formula": "Sc2Ni2Ga", "space_group": "Immm", "property": "electric field gradients and quadrupole couplings", "method": {"name": "r²SCAN", "program": "our DFT code", "known_error": "In our tests on 74 crystals, 83 quadrupole couplings of various elements lay typically 10% from the measured ones, and within 25% four times in five, though small ones can be far off."}, "notes": ["The gradients are for atoms at rest. Vzz is the tensor's principal value of largest size. A coupling is the size of eQVzz/h, for the isotope's tabulated quadrupole moment Q (Stone, IAEA, INDC(NDS)-0833, 2021).", "The gradient at Ni is less sure than the known error says. In our repeats of gradients over 0.3 × 10²¹ V/m² that passed our other checks, our DFT code's and VASP's sizes differed by over a quarter at 17 of 48 sites of Ni and 12 of 44 of Ir, against 4% of all others."], "caution": "Some of these results are doubtful; see the notes after them.", "values": {"sites": {"Sc": {"Vzz_1e21_V_per_m2": 1.62, "asymmetry": 0.45, "isotope": "45Sc", "quadrupole_coupling_size_MHz": 8.63, "highest_NQR_line_MHz": 1.81}, "Ni": {"Vzz_1e21_V_per_m2": 5.87, "asymmetry": 0.09, "isotope": "61Ni", "quadrupole_coupling_size_MHz": 23.0, "highest_NQR_line_MHz": 11.5}, "Ga": {"Vzz_1e21_V_per_m2": 8.52, "asymmetry": 0.6, "Vzz_axis": "along c", "isotope": "69Ga", "quadrupole_coupling_size_MHz": 35.2, "highest_NQR_line_MHz": 18.6}}}, "structure": {"cell": {"a": 4.079, "b": 5.107, "c": 7.561}, "sites": [["Sc", "4i", 0, 0, 0.2972], ["Ni", "4g", 0, 0.2691, 0], ["Ga", "2b", 0, 0.5, 0.5]], "relaxed_in": "r²SCAN", "starting_structure": "a calculated one from the Open Quantum Materials Database"}, "ground_state": {"method": "r²SCAN", "program": "our DFT code", "energy_above_hull_meV_per_atom": 0, "magnetic_order": "none"}, "notes_on_the_results": {"notes": ["By Löwdin's projections, Ga's p orbital along the axis of Vzz holds 0.97 electrons, and the two across it 1.02 each on average. These counts move charge from anions to cations, so they compare only between sites with like neighbours, and to about 0.03 electron. In our tests an imbalance of under 0.2 electron followed the gradient poorly.", "At Sc and Ni, a coarser mesh of k-points may change the gradient by up to a quarter, or by 0.04 × 10²¹ V/m² where it is small."]}, "run_times": {"this_property": ["Our DFT code, r²SCAN single point with electric field gradients (5 atoms, 5,120 k-points): 16 s on 16 vCPUs (AMD EPYC).", "Our DFT code, r²SCAN single point with electric field gradients (5 atoms, 3,072 k-points): 38 s on 4 vCPUs (AMD EPYC).", "Our DFT code, r²SCAN single point (5 atoms, 1,152 k-points): 25 s on 4 vCPUs (AMD EPYC).", "Together these used 8.5 vCPU-minutes."]}}